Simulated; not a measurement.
{"formula": "CaSc2S4", "space_group": "Cmcm", "property": "infrared spectrum", "method": {"name": "r²SCAN, from the harmonic vibrations at Γ and the Born charges", "program": "dft", "known_error": "In our tests of r²SCAN on 200 measured infrared and Raman lines of 41 crystals, half of the frequencies were within 1.6% and nine in ten within 7%, soft ones worst, but no intensity was compared with a measurement."}, "notes": ["By symmetry, the optical modes are 6Ag + 4B1g + 2B2g + 6B3g, seen in Raman spectra alone; 7B1u + 7B2u + 4B3u, seen in infrared spectra alone; and 3Au, seen in neither.", "Only a few kinds of bond are examined in naming a mode's motion, so it may also stretch others.", "The lines are at their harmonic, transverse frequencies. Stability away from Γ wasn't calculated. Intensities are areas, averaged over directions and for a mole of the formula as it's written. A relative one has the largest as 100, and is null where symmetry forbids the line. Brackets give the direction of the field that is absorbed. Only the main shares of the kinetic energy are given.", "The remaining notes are on the crystal's structure and ground state.", "The gap in r²SCAN is typically 20 to 30% too narrow, by our tests."], "caution": "Some of these results are doubtful; see the notes after them.", "structure": {"cell": {"a": 3.73, "b": 12.241, "c": 12.747}, "sites": [["Ca", "4c", 0, 0.1123, 0.25], ["Sc", "8f", 0, 0.3657, 0.069], ["S", "4a", 0, 0, 0], ["S", "4c", 0, 0.4468, 0.25], ["S", "8f", 0, 0.2704, 0.6138]], "relaxed_in": "r²SCAN", "starting_structure": "a calculated one from the Alexandria database"}, "values": {"infrared_active_lines": 18, "strongest_line_cm-1": 225, "its_intensity_km_per_mol": 1435, "total_intensity_km_per_mol": 5395, "highest_polar_longitudinal_frequency_cm-1": 407, "lines": [{"frequency_cm-1": 23, "symmetry": "B1u (∥ c)", "relative_intensity": 4, "raman_active": false, "kinetic_energy": "S 52%, Sc 25%, Ca 23%"}, {"frequency_cm-1": 70, "symmetry": "Au", "relative_intensity": null, "raman_active": false, "kinetic_energy": "Sc 58%, S 42%"}, {"frequency_cm-1": 99, "symmetry": "B1g", "relative_intensity": null, "raman_active": true, "kinetic_energy": "Ca 44%, S 42%"}, {"frequency_cm-1": 112, "symmetry": "Ag", "relative_intensity": null, "raman_active": true, "kinetic_energy": "Ca 52%, S 33%"}, {"frequency_cm-1": 119, "symmetry": "B2u (∥ b)", "relative_intensity": 4, "raman_active": false, "kinetic_energy": "S 84%"}, {"frequency_cm-1": 126, "symmetry": "B3u (∥ a)", "relative_intensity": 3, "raman_active": false, "kinetic_energy": "Ca 37%, S 35%, Sc 28%"}, {"frequency_cm-1": 127, "symmetry": "B3g", "relative_intensity": null, "raman_active": true, "kinetic_energy": "Ca 81%"}, {"frequency_cm-1": 130, "symmetry": "B1u (∥ c)", "relative_intensity": 18, "raman_active": false, "kinetic_energy": "S 44%, Sc 31%, Ca 24%"}, {"frequency_cm-1": 136, "symmetry": "B2g", "relative_intensity": null, "raman_active": true, "kinetic_energy": "Sc 87%"}, {"frequency_cm-1": 144, "symmetry": "B1g", "relative_intensity": null, "raman_active": true, "kinetic_energy": "Sc 74%, S 15%"}, {"frequency_cm-1": 155, "symmetry": "B2u (∥ b)", "relative_intensity": 0, "raman_active": false, "kinetic_energy": "S 53%, Sc 36%"}, {"frequency_cm-1": 156, "symmetry": "B3g", "relative_intensity": null, "raman_active": true, "kinetic_energy": "Sc 57%, S 33%"}, {"frequency_cm-1": 166, "symmetry": "B1u (∥ c)", "relative_intensity": 0, "raman_active": false, "kinetic_energy": "S 48%, Ca 36%, Sc 16%"}, {"frequency_cm-1": 202, "symmetry": "B2u (∥ b)", "relative_intensity": 6, "raman_active": false, "kinetic_energy": "Ca 47%, S 43%"}, {"frequency_cm-1": 208, "symmetry": "Ag", "relative_intensity": null, "raman_active": true, "kinetic_energy": "S 53%, Sc 45%"}, {"frequency_cm-1": 217, "symmetry": "B3u (∥ a)", "relative_intensity": 3, "raman_active": false, "kinetic_energy": "S 66%, Ca 33%"}, {"frequency_cm-1": 218, "symmetry": "B1g", "relative_intensity": null, "raman_active": true, "kinetic_energy": "S 63%, Ca 35%"}, {"frequency_cm-1": 222, "symmetry": "Au", "relative_intensity": null, "raman_active": false, "kinetic_energy": "S 63%, Sc 37%", "motion": "stretches Sc–S"}, {"frequency_cm-1": 224, "symmetry": "B3g", "relative_intensity": null, "raman_active": true, "kinetic_energy": "S 72%, Sc 26%"}, {"frequency_cm-1": 225, "symmetry": "B3u (∥ a)", "relative_intensity": 100, "raman_active": false, "kinetic_energy": "S 69%, Sc 30%", "motion": "stretches Sc–S"}, {"frequency_cm-1": 236, "symmetry": "Au", "relative_intensity": null, "raman_active": false, "kinetic_energy": "S 95%", "motion": "stretches Sc–S"}, {"frequency_cm-1": 239, "symmetry": "B1u (∥ c)", "relative_intensity": 5, "raman_active": false, "kinetic_energy": "S 78%, Sc 22%", "motion": "stretches Sc–S"}, {"frequency_cm-1": 240, "symmetry": "Ag", "relative_intensity": null, "raman_active": true, "kinetic_energy": "S 54%, Ca 27%, Sc 18%"}, {"frequency_cm-1": 243, "symmetry": "B3u (∥ a)", "relative_intensity": 35, "raman_active": false, "kinetic_energy": "S 80%"}, {"frequency_cm-1": 246, "symmetry": "B2u (∥ b)", "relative_intensity": 98, "raman_active": false, "kinetic_energy": "S 52%, Sc 43%", "motion": "stretches Sc–S"}, {"frequency_cm-1": 249, "symmetry": "B2g", "relative_intensity": null, "raman_active": true, "kinetic_energy": "S 87%", "motion": "stretches Sc–S"}, {"frequency_cm-1": 252, "symmetry": "B3g", "relative_intensity": null, "raman_active": true, "kinetic_energy": "S 72%, Sc 25%"}, {"frequency_cm-1": 254, "symmetry": "B1g", "relative_intensity": null, "raman_active": true, "kinetic_energy": "S 79%", "motion": "stretches Sc–S"}, {"frequency_cm-1": 266, "symmetry": "B2u (∥ b)", "relative_intensity": 6, "raman_active": false, "kinetic_energy": "S 75%", "motion": "stretches Sc–S"}, {"frequency_cm-1": 270, "symmetry": "Ag", "relative_intensity": null, "raman_active": true, "kinetic_energy": "S 58%, Sc 25%, Ca 17%"}, {"frequency_cm-1": 281, "symmetry": "B1u (∥ c)", "relative_intensity": 2, "raman_active": false, "kinetic_energy": "S 83%, Sc 17%", "motion": "stretches Sc–S"}, {"frequency_cm-1": 284, "symmetry": "B1u (∥ c)", "relative_intensity": 77, "raman_active": false, "kinetic_energy": "Sc 52%, S 48%", "motion": "stretches Sc–S"}, {"frequency_cm-1": 287, "symmetry": "Ag", "relative_intensity": null, "raman_active": true, "kinetic_energy": "S 54%, Sc 46%", "motion": "stretches Sc–S"}, {"frequency_cm-1": 311, "symmetry": "B3g", "relative_intensity": null, "raman_active": true, "kinetic_energy": "Sc 57%, S 43%", "motion": "stretches Sc–S"}, {"frequency_cm-1": 315, "symmetry": "B2u (∥ b)", "relative_intensity": 0, "raman_active": false, "kinetic_energy": "S 96%"}, {"frequency_cm-1": 333, "symmetry": "B1u (∥ c)", "relative_intensity": 12, "raman_active": false, "kinetic_energy": "S 97%", "motion": "stretches Sc–S"}, {"frequency_cm-1": 337, "symmetry": "Ag", "relative_intensity": null, "raman_active": true, "kinetic_energy": "Sc 51%, S 47%", "motion": "stretches Sc–S"}, {"frequency_cm-1": 363, "symmetry": "B2u (∥ b)", "relative_intensity": 2, "raman_active": false, "kinetic_energy": "Sc 53%, S 47%", "motion": "stretches Sc–S"}, {"frequency_cm-1": 376, "symmetry": "B3g", "relative_intensity": null, "raman_active": true, "kinetic_energy": "S 73%, Sc 22%", "motion": "stretches Sc–S"}]}, "ground_state": {"method": "r²SCAN", "program": "dft", "energy_above_hull_meV_per_atom": 10, "magnetic_order": "none"}, "notes_on_the_results": {"notes": ["The second strongest line, at 246 cm⁻¹, is 98% as strong as the strongest, so a small error could make them change places.", "The Born charges, as means over directions and each element's atoms, are 2.65 for Ca, 3.98 for Sc and −2.65 for S. A line's dipole needn't follow from the mean Born charges, since their principal values run from −4.11 to −1.45 for S.", "The polar mode at 23 cm⁻¹ is so soft that a small error in the forces would move it far.", "The remaining notes are on the crystal's structure and ground state.", "The crystal lies 10 meV per atom above another structure of this formula, a measured one (COD 2106988) in space group Pnma."]}, "run_times": {"this_property": ["r²SCAN DFPT Γ-point phonons, permittivity and Born charges with their ground state (14 atoms, 80 k-points, further k-points of its own for the field's response): 1.7 min on 16 vCPUs (Intel Xeon).", "r²SCAN DFPT Γ-point phonons with their ground state (14 atoms, 192 k-points): 84 s on 16 vCPUs (Intel Xeon).", "Together these used 50 vCPU-minutes."]}}